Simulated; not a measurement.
{"formula": "Cu2ZnSiTeS3", "space_group": "Cm", "property": "lattice thermal conductivity", "of": {"temperature_K": 300}, "method": {"name": "the phonons' Boltzmann equation with three-phonon, four-phonon and isotope scattering, and wave-like tunnelling between branches, on forces from r²SCAN", "program": "The DFT code, phono3py 4.13 and FourPhonon 1.3, with our own scripts for the force constants", "known_error": "In our test of r²SCAN near 300 K on 44 crystals that are bonded in three dimensions, it lay typically 13% above single crystals' measured values and 50% above polycrystals', and one in ten was off by a factor of 2."}, "notes": ["Te and S are ordered here on sites with like surroundings, over which a real sample may mix them at random. The conductivity is the ordered model's. Scattering by disorder is left out, so the disordered alloy's may be several times lower, above all where it mixes unlike masses.", "The conductivity is a mean over directions, for the perfect lattice as it is at 0 K, whether or not that survives to this temperature.", "The force constants were fitted to the forces in 178 randomly displaced supercells, with Born charges found by perturbation theory with r²SCAN.", "The strongest bonds set the cubic forces' share, which says little of a loosely held atom.", "The carriers' medians are weighted by the heat that each mode carries, and that of the free path needn't be the product of the other two. These medians follow whichever modes still carry the heat, so more scattering can raise them.", "Branches are counted from the lowest at each wavevector.", "The phonons' mesh has 1,458 wavevectors, and a listed mode's share of the heat is that of all its equivalent wavevectors together. The modes nearest Γ also stand for the longer waves that the mesh misses, so their shares, and those of the lowest frequencies, depend on the mesh.", "Tunnelling between branches is in the conductivity, and is left out of the shares of the heat and of the medians.", "The grains' walls are taken to scatter every phonon. The values by axis within one grain have the bulk crystal's tunnelling.", "Wavevectors q are in the reciprocal axes of the conventional cell.", "The values leave out spin–orbit coupling.", "The remaining notes are on the crystal's structure and ground state.", "r²SCAN puts Cu's and Ag's filled d levels too high, so such a compound's gap is typically 0.6 to 1.1 eV too narrow, and can close."], "values": {"conductivity_W_per_m_K": 5.6, "conductivity_by_axis_W_per_m_K": {"a": 6.5, "b": 5.1, "c": 5.8}, "principal_conductivities_W_per_m_K": [5.1, 5.3, 6.5], "isotopically_pure_conductivity_W_per_m_K": 5.7, "conductivity_in_100_nm_grains_W_per_m_K": 2.4, "conductivity_by_axis_within_one_100_nm_grain_W_per_m_K": {"a": 2.6, "b": 2.3, "c": 2.4}, "frequency_below_which_heat_is_carried_in_100_nm_grains_cm-1": {"50%": 46, "90%": 88}, "percent_of_heat_by_the_lowest_three_branches_in_100_nm_grains": 87, "lattice_thermal_diffusivity_mm2_per_s": 3.0, "isochoric_heat_capacity_MJ_per_m3_K": 1.88, "heat_carriers": {"median_free_path_nm": 140, "median_speed_km_per_s": 2.7, "median_lifetime_ps": 48, "percent_of_heat_capacity_that_carries_half_the_heat": 0.31}, "frequency_below_which_heat_is_carried_cm-1": {"50%": 36, "90%": 59}, "percent_of_heat_by_frequency_cm-1": {"0 to 20": 21, "20 to 30": 14, "30 to 40": 26, "40 to 50": 16, "50 to 60": 13, "60 to 70": 4, "70 to 80": 1, "80 to 90": 1, "over 90": 4}, "percent_of_heat_by_branch": {"1": 35, "2": 36, "3": 24, "4": 0, "5": 1, "6": 1, "7 to 24": 4}, "modes_that_carry_the_most_heat": [{"branch": 1, "at": "q = (1/9, 1/9, 0)", "equivalent_wavevectors": 4, "frequency_cm-1": 19, "speed_km_per_s": 3.2, "lifetime_ps": 170, "percent_of_heat": 3.4}, {"branch": 2, "at": "q = (1/9, 0, 0)", "equivalent_wavevectors": 2, "frequency_cm-1": 16, "speed_km_per_s": 2.7, "lifetime_ps": 340, "percent_of_heat": 3.1}, {"branch": 3, "at": "q = (1/9, 1/9, −1/9)", "equivalent_wavevectors": 4, "frequency_cm-1": 39, "speed_km_per_s": 4.7, "lifetime_ps": 69, "percent_of_heat": 3.1}, {"branch": 3, "at": "q = (1/9, 0, 0)", "equivalent_wavevectors": 2, "frequency_cm-1": 32, "speed_km_per_s": 5.4, "lifetime_ps": 82, "percent_of_heat": 2.9}, {"branch": 3, "at": "q = (1/9, 1/9, 0)", "equivalent_wavevectors": 4, "frequency_cm-1": 38, "speed_km_per_s": 4.7, "lifetime_ps": 65, "percent_of_heat": 2.8}, {"branch": 1, "at": "q = (1/9, 0, −1/9)", "equivalent_wavevectors": 2, "frequency_cm-1": 15, "speed_km_per_s": 2.5, "lifetime_ps": 370, "percent_of_heat": 2.8}, {"branch": 2, "at": "q = (1/9, 0, −1/9)", "equivalent_wavevectors": 2, "frequency_cm-1": 15, "speed_km_per_s": 2.6, "lifetime_ps": 270, "percent_of_heat": 2.4}, {"branch": 3, "at": "q = (1/9, 0, −1/9)", "equivalent_wavevectors": 2, "frequency_cm-1": 32, "speed_km_per_s": 5.3, "lifetime_ps": 67, "percent_of_heat": 2.3}], "heat_capacity_weighted_anharmonic_linewidth_percent_of_frequency": 2.9, "cubic_forces_at_classical_thermal_displacements_percent_of_harmonic": 20, "four_phonon_percent_of_heat_carrying_phonons_scattering": 13, "tunnelling_percent_of_conductivity": 2}, "structure": {"cell": {"a": 7.723, "b": 7.565, "c": 6.612, "beta": 124.77}, "sites": [["Cu", "4b", 0, 0.2187, 0], ["Zn", "2a", 0.4912, 0, 0.46], ["Si", "2a", 0.9632, 0, 0.4617], ["Te", "2a", 0.3554, 0, 0.7403], ["S", "2a", 0.8618, 0, 0.7052], ["S", "4b", 0.3581, 0.2681, 0.2246]], "relaxed_in": "r²SCAN", "starting_structure": "a calculated one from the Open Quantum Materials Database"}, "ground_state": {"method": "r²SCAN", "program": "dft", "energy_above_hull_meV_per_atom": 50, "magnetic_order": "none"}, "notes_on_the_results": {"notes": ["The direction of the lowest principal value lies along b.", "The conductivity would be 15% higher without four-phonon scattering, and unchanged in the relaxation-time approximation.", "Our own correction for the longest sound waves, which phono3py's mesh samples poorly, gives 17% of the conductivity.", "Tunnelling isn't calculated again for the mean values without four-phonon scattering, with one isotope of each element and in grains, but is held at 0.10 W/(m K).", "By the fitted force constants, the lowest optical mode at Γ is 73 cm⁻¹, with 49% of its kinetic energy on Cu, 21% on Zn, 20% on Te and 11% on S; and the lowest mode of the waves that double the cell, at the zone-boundary point q = (1, 0, 0), is 53 cm⁻¹, moving the atoms mostly along b, with 52% of its kinetic energy on Cu and 41% on Te.", "A separate calculation of its harmonic spectrum, by frozen waves, found no imaginary mode at its own wavevectors."]}, "run_times": {"this_property": ["Drawing of randomly displaced supercells: 1 s on 4 vCPUs (AMD EPYC).", "r²SCAN single point, 74 runs: from 9 s (40 atoms, 9 k-points) to 24 s (40 atoms, 24 k-points) on 16 vCPUs (AMD EPYC), summing to 16 min.", "r²SCAN single point, 108 runs: from 16 s (24 atoms, 18 k-points) to 37 s (32 atoms, 12 k-points) on 4 vCPUs (AMD EPYC), summing to 48 min.", "r²SCAN DFPT permittivity and Born charges with their ground state (8 atoms, 128 k-points, further k-points of its own for the field's response): 36 s on 16 vCPUs (AMD EPYC).", "phono3py and FourPhonon, phonon Boltzmann transport with three-phonon scattering and randomly sampled four-phonon processes, after a fit of force constants to given forces (8 atoms, 1,458 three-phonon q-points): 7.6 min on 16 vCPUs (AMD EPYC).", "Together these used 9.7 vCPU-hours."]}}